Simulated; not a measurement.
{"material": "amorphous SiO₂/largely crystalline HfO₂ with an oxide layer of 75% Ba and 25% La", "family": "dipole layers between amorphous silica and largely crystalline hafnia", "design": {"dopant": "Ba", "codopant": "La", "share": 25}, "added_cations_1e14_per_cm2": {"Ba": 5.44, "La": 1.81}, "method": "Learned potentials made this structure. NEP89 quenched the two films, and PET-MAD relaxed them, and then, with every mass set to 25 u, melted the middle of the stack at 5000 K, held it at 3200 K for 4.5 ps, cooled it to 1400 K in 9 ps and then to 100 K, and relaxed it. r²SCAN at 500 eV (PAW, Γ point, dipole correction) then relaxed it for up to 12 steps, towards 0.12 eV/Å. Atoms tagged 0 stayed where the potentials put them, and those tagged 2 moved as one body. The undoped stacks' and crystalline oxides' values were calculated beforehand in the DFT code, with the same PAW files. A threshold shift is the vacuum step of a blank, which is the same stack with a layer of HfO₂, less this stack's.", "check_against_measurements": "This method missed its check: for six elements, differences between mean shifts were 0.32 V off, where 0.25 was allowed and predicting no change gives 0.44. That supports a large change's direction, and not its size. The other quantities are unchecked. No measured shift was compared for Ba.", "limits": "There is no silicon channel, gate metal or fixed charge, and the layer was put at the interface by hand. The potentials have no explicit long-range electrostatics. PET-MAD's energies favour large dipoles more than r²SCAN's do, so it probably exaggerates differences between layers. The slab's free faces can set its gap. The melt's height is fixed by an assumed volume for each oxide, which the added thickness mostly repeats.", "note": "This is one small glass. Its step scatters from glass to glass by 0.6 to 1.2 V, depending on the layer, so only the mean of many is a prediction. A state's shares are as the DFT code divides it among the atoms, and another division would give other shares.", "zero_of_the_shifts": "The blank only adds HfO₂ to HfO₂, which should shift nothing, yet its vacuum step lies 0.26 ± 0.05 V from that of the stack with no layer, for an unknown cause. So the zero of these shifts is unsure by about that much, and those from the blank were mostly more negative than the measured ones.", "threshold_shift_of_all_cells_V": {"mean": -1.266, "standard_error": 0.076, "cells": 128, "mean_from_the_stack_with_no_layer": -1.001}, "r2SCAN": {"vacuum_step_hafnia_less_silica_eV": -0.084, "slab_gap_eV": 3.711, "highest_filled_state_shares": {"Si": 0.07, "O": 0.93, "Hf": 0.0, "Ba": 0.0, "La": 0.0}, "lowest_empty_state_shares": {"Si": 0.15, "O": 0.57, "Hf": 0.0, "Ba": 0.06, "La": 0.22}, "threshold_shift_V": -1.828, "largest_force_left_eV_per_angstrom": 0.102, "dopants": {"Ba": {"effective_coordination_number": 4.76, "oxygen_bond_angstrom": 2.649, "share_of_its_oxygens_on_Si": 0.68, "share_of_its_oxygens_on_Hf": 0.43}, "La": {"effective_coordination_number": 3.8, "oxygen_bond_angstrom": 2.327, "share_of_its_oxygens_on_Si": 0.67, "share_of_its_oxygens_on_Hf": 0.22}}, "Si_O_Si_bridges": 41, "oxygens_on_one_Si": 14, "O_O_bonds": 0}, "structure_from_the_learned_potentials": {"cell_angstrom": [10.5, 10.5, 30.0], "elements": "Si Si O O O O Si Si O Si Si Si O O Si O O O O O Si Si Si O Si Si O O Si Si O Si O O O O O Si Si O O O O O O O O O O O Si O Si O O O Si O O O Si O O O O O O O O Si Si O O O O O O O O Hf Hf O Hf Hf O O Hf O O Hf Hf O O O Hf O O O O O O O Hf O O Hf Hf Hf Hf O O Hf Hf O O O Hf Hf O O O O O O Hf O O Hf Hf O O O O Hf O O Hf O O O Hf O Hf O Ba O O Ba Ba Ba O O La O O La O O Ba O Ba", "tags": "01010001011101111101010101100000111011110001101110110101101000011001101012222211222222211221121212121111111222211221222111212212121221111122111111111111111111111", "positions_angstrom": [[0.085, 1.847, 6.468], [1.212, 8.344, 9.583], [5.733, 1.923, 9.13], [1.498, 4.936, 10.371], [9.48, 2.924, 5.837], [9.494, 8.159, 6.408], [8.336, 3.964, 6.464], [5.995, 0.122, 13.232], [6.788, 7.422, 6.178], [2.697, 4.124, 11.177], [6.979, 0.833, 8.979], [5.221, 0.543, 16.275], [6.843, 3.628, 5.889], [7.34, 9.605, 13.136], [5.544, 9.125, 10.83], [3.699, 5.018, 12.028], [7.994, 7.074, 13.439], [8.954, 4.838, 14.374], [8.656, 5.58, 6.359], [1.01, 4.063, 14.308], [0.212, 9.227, 6.759], [10.394, 4.993, 10.676], [4.4, 2.756, 8.735], [7.192, 4.656, 12.431], [8.275, 7.118, 6.84], [8.978, 7.185, 9.837], [4.901, 9.968, 12.102], [4.267, 8.167, 5.397], [3.259, 9.254, 6.147], [3.869, 7.798, 8.515], [1.657, 8.867, 6.036], [5.261, 3.991, 6.15], [6.412, 5.495, 14.863], [8.87, 5.608, 10.233], [6.519, 1.576, 12.886], [4.216, 2.88, 5.525], [6.541, 10.127, 10.083], [8.269, 0.676, 17.27], [7.646, 8.205, 12.364], [3.668, 3.424, 10.004], [1.594, 2.156, 5.919], [10.28, 0.24, 6.272], [2.362, 7.375, 8.943], [4.689, 8.149, 9.857], [2.151, 1.754, 14.419], [8.092, 7.309, 8.46], [7.406, 0.38, 7.581], [2.003, 2.947, 12.065], [8.272, 1.705, 9.766], [3.715, 9.208, 7.717], [7.556, 5.507, 13.753], [1.587, 9.126, 10.884], [5.203, 6.975, 6.076], [8.641, 8.204, 11.071], [8.313, 3.641, 8.044], [10.3, 1.935, 13.146], [1.21, 2.634, 13.477], [0.012, 2.103, 8.069], [0.085, 7.138, 9.79], [4.516, 6.73, 7.515], [3.172, 1.799, 6.196], [5.078, 5.465, 5.45], [3.427, 1.845, 7.807], [10.256, 5.052, 12.27], [9.958, 3.448, 10.245], [3.462, 0.288, 5.639], [4.916, 3.97, 7.762], [6.238, 7.844, 11.626], [5.198, 0.052, 14.643], [9.313, 2.744, 8.938], [10.494, 5.296, 13.877], [0.502, 9.185, 8.377], [8.024, 0.788, 18.912], [4.351, 4.211, 22.791], [1.874, 2.455, 24.548], [4.683, 5.96, 24.602], [9.933, 2.453, 24.603], [1.874, 5.958, 24.549], [5.348, 0.748, 19.043], [9.378, 5.921, 19.119], [3.24, 9.457, 23.075], [7.123, 9.459, 24.547], [5.828, 7.706, 24.177], [0.577, 4.202, 24.178], [4.351, 0.708, 22.791], [1.823, 7.708, 22.59], [0.576, 7.704, 24.177], [9.246, 1.964, 17.069], [8.908, 9.706, 17.165], [0.579, 0.703, 24.178], [8.491, 9.456, 23.075], [8.242, 2.363, 20.95], [2.876, 7.762, 18.893], [9.603, 0.705, 22.79], [4.232, 2.46, 19.246], [7.073, 7.704, 22.59], [8.871, 5.989, 17.219], [1.874, 9.456, 24.548], [0.135, 4.154, 18.877], [7.125, 5.959, 24.55], [8.165, 5.936, 20.899], [3.011, 9.508, 20.87], [6.745, 4.22, 20.49], [8.152, 4.082, 19.064], [0.471, 9.416, 20.721], [1.585, 7.662, 20.458], [1.569, 4.243, 20.44], [3.24, 5.96, 23.076], [5.826, 0.706, 24.178], [4.682, 9.456, 24.602], [7.121, 2.456, 24.547], [4.287, 9.417, 19.12], [9.478, 9.369, 19.303], [9.934, 5.954, 24.6], [1.823, 4.207, 22.592], [2.956, 5.948, 20.834], [8.49, 2.454, 23.076], [8.491, 5.954, 23.075], [4.68, 2.46, 24.603], [8.102, 7.774, 19.064], [3.016, 2.393, 20.907], [0.139, 0.667, 18.928], [9.601, 4.202, 22.791], [5.663, 2.499, 20.766], [3.24, 2.459, 23.075], [7.073, 0.706, 22.591], [0.498, 2.443, 20.736], [5.826, 4.208, 24.179], [9.542, 2.48, 19.34], [7.071, 4.208, 22.592], [8.24, 9.572, 20.929], [1.823, 0.709, 22.59], [9.602, 7.705, 22.788], [6.72, 7.619, 20.492], [5.421, 7.667, 18.802], [5.622, 5.901, 20.564], [6.744, 0.71, 20.541], [3.875, 5.901, 16.949], [4.352, 7.708, 22.789], [9.933, 9.454, 24.602], [1.604, 0.659, 20.475], [0.13, 7.721, 18.864], [4.146, 5.886, 18.913], [5.691, 9.401, 20.658], [2.153, 9.808, 13.216], [1.616, 9.713, 15.787], [0.598, 6.667, 14.3], [6.993, 7.758, 16.652], [7.495, 3.918, 16.666], [3.923, 4.36, 14.988], [2.82, 0.741, 18.812], [5.45, 4.102, 18.749], [8.395, 2.602, 12.174], [4.355, 1.882, 16.57], [0.441, 5.956, 20.618], [1.566, 1.039, 16.728], [2.896, 4.099, 18.921], [4.766, 9.699, 17.048], [1.436, 7.342, 16.628], [6.864, 0.873, 16.456], [5.696, 5.396, 10.489]]}, "structure_after_r2SCAN": {"cell_angstrom": [10.5, 10.5, 30.0], "elements": "Si Si O O O O Si Si O Si Si Si O O Si O O O O O Si Si Si O Si Si O O Si Si O Si O O O O O Si Si O O O O O O O O O O O Si O Si O O O Si O O O Si O O O O O O O O Si Si O O O O O O O O Hf Hf O Hf Hf O O Hf O O Hf Hf O O O Hf O O O O O O O Hf O O Hf Hf Hf Hf O O Hf Hf O O O Hf Hf O O O O O O Hf O O Hf Hf O O O O Hf O O Hf O O O Hf O Hf O Ba O O Ba Ba Ba O O La O O La O O Ba O Ba", "tags": "01010001011101111101010101100000111011110001101110110101101000011001101012222211222222211221121212121111111222211221222111212212121221111122111111111111111111111", "positions_angstrom": [[0.085, 1.847, 6.468], [1.211, 8.34, 9.57], [5.733, 1.923, 9.13], [1.464, 4.821, 10.295], [9.48, 2.924, 5.837], [9.494, 8.159, 6.408], [8.336, 3.964, 6.464], [6.107, -0.235, 13.346], [6.788, 7.422, 6.178], [2.721, 4.153, 11.147], [6.959, 0.815, 8.892], [5.366, -0.251, 16.304], [6.843, 3.628, 5.889], [7.404, 9.21, 13.239], [5.664, 9.049, 10.764], [3.713, 5.171, 11.838], [7.817, 6.58, 13.304], [8.892, 4.282, 14.127], [8.656, 5.58, 6.359], [0.995, 3.862, 14.336], [0.212, 9.227, 6.759], [10.397, 4.852, 10.726], [4.4, 2.756, 8.735], [7.172, 4.195, 12.19], [8.275, 7.118, 6.84], [9.026, 7.108, 9.814], [5.076, 9.834, 12.081], [4.267, 8.167, 5.397], [3.259, 9.254, 6.147], [3.869, 7.798, 8.515], [1.657, 8.867, 6.036], [5.261, 3.991, 6.15], [6.414, 4.832, 14.73], [8.956, 5.523, 10.181], [6.68, 1.239, 13.226], [4.216, 2.88, 5.525], [6.617, 10.088, 10.01], [8.486, -0.193, 17.091], [7.666, 7.869, 12.367], [3.676, 3.391, 10.002], [1.594, 2.156, 5.919], [10.28, 0.24, 6.272], [2.362, 7.375, 8.943], [4.706, 8.156, 9.829], [2.247, 1.585, 14.402], [8.092, 7.309, 8.46], [7.299, 0.384, 7.465], [2.17, 2.975, 12.134], [8.274, 1.633, 9.661], [3.715, 9.208, 7.717], [7.481, 4.971, 13.57], [1.59, 9.12, 10.863], [5.203, 6.975, 6.076], [8.729, 8.016, 11.146], [8.313, 3.641, 8.044], [10.472, 1.734, 13.001], [1.311, 2.494, 13.464], [0.012, 2.103, 8.069], [0.103, 7.142, 9.694], [4.516, 6.73, 7.515], [3.172, 1.799, 6.196], [5.078, 5.465, 5.45], [3.427, 1.845, 7.807], [10.377, 5.051, 12.293], [9.93, 3.321, 10.312], [3.462, 0.288, 5.639], [4.916, 3.97, 7.762], [6.322, 7.701, 11.465], [5.167, -0.462, 14.632], [9.313, 2.744, 8.938], [10.392, 5.02, 13.94], [0.502, 9.185, 8.377], [8.262, -0.074, 18.727], [4.606, 3.302, 22.592], [2.13, 1.546, 24.35], [4.938, 5.051, 24.404], [10.188, 1.544, 24.404], [2.13, 5.049, 24.351], [5.604, -0.174, 18.85], [9.619, 5.012, 18.887], [3.496, 8.548, 22.877], [7.378, 8.55, 24.348], [6.084, 6.797, 23.978], [0.832, 3.294, 23.98], [4.606, -0.201, 22.593], [2.078, 6.799, 22.391], [0.831, 6.795, 23.978], [9.446, 1.096, 16.842], [9.129, 8.843, 16.981], [0.834, -0.205, 23.98], [8.746, 8.547, 22.877], [8.474, 1.467, 20.77], [3.126, 6.903, 18.751], [9.858, -0.204, 22.592], [4.489, 1.57, 19.018], [7.329, 6.795, 22.391], [8.991, 5.043, 17.029], [2.13, 8.547, 24.35], [0.383, 3.22, 18.655], [7.38, 5.05, 24.351], [8.424, 5.028, 20.679], [3.253, 8.631, 20.697], [6.991, 3.335, 20.298], [8.381, 3.16, 18.855], [0.711, 8.503, 20.506], [1.803, 6.749, 20.265], [1.815, 3.319, 20.233], [3.495, 5.051, 22.877], [6.081, -0.202, 23.979], [4.938, 8.548, 24.404], [7.376, 1.547, 24.349], [4.525, 8.519, 18.995], [9.73, 8.458, 19.091], [10.189, 5.045, 24.402], [2.078, 3.298, 22.394], [3.199, 5.029, 20.619], [8.745, 1.545, 22.878], [8.746, 5.046, 22.877], [4.936, 1.551, 24.405], [8.368, 6.875, 18.866], [3.253, 1.498, 20.702], [0.366, -0.208, 18.744], [9.856, 3.294, 22.593], [5.914, 1.61, 20.533], [3.496, 1.55, 22.877], [7.328, -0.203, 22.393], [0.723, 1.548, 20.562], [6.081, 3.299, 23.98], [9.753, 1.588, 19.179], [7.326, 3.299, 22.394], [8.491, 8.669, 20.715], [2.078, -0.2, 22.392], [9.857, 6.797, 22.59], [6.986, 6.729, 20.305], [5.675, 6.78, 18.636], [5.875, 5.017, 20.409], [6.988, -0.189, 20.359], [4.032, 5.137, 16.836], [4.607, 6.8, 22.59], [10.188, 8.545, 24.404], [1.841, -0.232, 20.298], [0.394, 6.817, 18.607], [4.387, 5.02, 18.782], [5.94, 8.503, 20.503], [2.376, 9.696, 13.146], [1.874, 9.309, 15.577], [0.183, 6.404, 14.573], [7.275, 6.936, 16.478], [7.662, 3.059, 16.449], [4.141, 3.537, 15.08], [3.039, -0.144, 18.64], [5.69, 3.268, 18.542], [8.456, 2.172, 12.148], [4.581, 1.125, 16.699], [0.684, 5.041, 20.393], [1.692, 0.528, 16.692], [3.128, 3.173, 18.692], [4.902, 8.823, 16.892], [1.889, 6.868, 16.398], [7.035, -0.022, 16.338], [5.742, 5.299, 10.377]]}, "run_times": ["melt and quench of 2 cells with the learned potential PET-MAD, 64 runs (161 atoms): 2,527 to 5,559 s each on 4 vCPUs (AMD EPYC, Intel Xeon).", "r²SCAN relaxation, 128 runs (161 atoms): 138 to 1,475 s each on 16 vCPUs (AMD EPYC, Intel Xeon).", "HSE06 single point, 4 runs (161 atoms): 414 to 770 s each on 16 vCPUs (AMD EPYC, Intel Xeon)."]}